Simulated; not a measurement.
{"formula": "Cs3WCl7", "space_group": "P4/mbm", "property": "refractive index and optical absorption", "method": {"name": "r²SCAN+U+rVV10 by independent particles, moved to HSE06's gap, without excitons, local fields, phonons or spin–orbit coupling", "program": "dft", "known_error": "We have no test on magnets, and in our tests on 54 other crystals with direct gaps over 1.2 eV, it missed the refractive index measured below the gap by 3% on average."}, "notes": ["In a magnet one shift for all transitions is crude, and those within an ion's own shell, which colour many such crystals, are missing. If p, d or f levels of W form a band edge, spin–orbit coupling mixes them, which can brighten a weak or forbidden transition, though not one that parity forbids.", "Spin–orbit coupling, which is left out, may change the gap and this spectrum.", "The onsets share the error of HSE06's gap. In our one test on a magnet of a 4d or 5d metal HSE06's gap was about 2 eV wider than the measured one, and in 44 magnetic insulators of 3d metals it missed by 0.7 eV on average.", "The remaining notes are on the crystal's structure and ground state.", "The magnetic orders were compared without spin–orbit coupling, which is strong on W, and can change which is lowest.", "r²SCAN+U+rVV10 can choose the wrong magnetic order, or give one to a crystal that really has none."], "caution": "Some of these results are doubtful; see the notes after them.", "values": {"refractive_index_at_long_wavelengths": 1.83, "electronic_permittivity": 3.35, "refractive_index_at_589_nm": 1.9, "refractive_index_at_589_nm_by_polarisation": {"across c": 1.89, "along c": 1.93}, "birefringence_at_long_wavelengths": 0.028, "birefringence_at_589_nm": 0.036, "abbe_number": null, "onset_of_direct_absorption_at_1_per_μm_eV": 2.76, "onset_above_band_gap_eV": 1.35, "onset_of_direct_absorption_at_10_per_μm_eV": 3.93, "direct_absorption_at_589_nm_per_μm": 0.045, "efficiency_of_an_ideal_solar_cell_0.5_μm_thick_by_direct_absorption_percent": 4.1}, "structure": {"cell": {"a": 9.992, "c": 7.123}, "sites": [["Cs", "2a", 0, 0, 0], ["Cs", "4h", 0.1793, 0.6793, 0.5], ["W", "2d", 0, 0.5, 0], ["Cl", "2b", 0, 0, 0.5], ["Cl", "4g", 0.1716, 0.6716, 0], ["Cl", "8k", 0.3819, 0.8819, 0.2375]], "relaxed_in": "r²SCAN+U+rVV10 (U = 3 eV on W)", "starting_structure": "a calculated one from the Alexandria database"}, "ground_state": {"method": "r²SCAN+U+rVV10", "program": "dft", "energy_above_hull_meV_per_atom": 37, "magnetic_order": "antiferromagnetic", "kind_of_order_is_decided_in_this_method": false}, "notes_on_the_results": {"notes": ["Every transition is moved down by 0.22 eV, which makes the least direct gap 1.41 eV, as in HSE06. That is also its band gap, to within 0.02 eV.", "The transition across r²SCAN+U+rVV10's least direct gap, at M, is forbidden or nearly so: its Kane energy 2|p|²/m is under 0.01 eV. The first transition at that point whose mean Kane energy is 1 eV or more lies 1.92 eV higher.", "Direct absorption that is under 1 per μm, but can still matter in a thick piece, begins at the least direct gap of 1.41 eV.", "The polarisations' onsets lie close together: their spread, from where one reaches 1 per μm to where all do, is 0.02 eV.", "Up to 8 eV, the mean ε₂, smoothed by 0.1 eV, has 5 peaks, of which the lowest in energy and the most prominent are 0.81 at 3.0 eV, 0.95 at 4.0 eV, 1.6 at 5.5 eV and 2.3 at 6.3 eV.", "Light of 589 nm lies above the direct gap, so the index there is the real part of a complex one, which we haven't tested and which can change fast with the wavelength. The mean index rises by 0.0913 from 656 to 486 nm, for an Abbe number of 9.9, which doesn't count, since the crystal absorbs at or near those wavelengths.", "Sunlight (AM1.5G) offers 32.8 mA/cm² above the band gap of 1.40 eV, of which a film 500 nm thick on a mirror, with no reflection at its front, absorbs 4.3. With only the radiative loss of a perfect absorber with that gap, a film's efficiency would be 4.1%.", "The remaining notes are on the crystal's structure and ground state.", "The magnetic order is undecided, since the lowest states are too close to rank with confidence. The spins lie 7.1 Å or more apart and hardly couple, so they would be paramagnetic at all but the lowest temperatures.", "The gap in r²SCAN+U+rVV10 may be too narrow, but a U on Mo or W can also open a gap in a crystal that is really a metal."]}, "run_times": {"this_property": ["HSE06 single point with band energies, 2 runs (22 atoms, 3×3×3 k-mesh, bands at 6 k-points, spin-polarised): 77 to 85 s each on 32 vCPUs (Intel Xeon).", "PBEsol+U single point, 2 runs (22 atoms, 4 k-points, spin-polarised): 7 to 8 s each on 4 vCPUs (AMD EPYC).", "PBEsol+U search for the lowest filling of the orbitals (22 atoms, 4 k-points, spin-polarised, light settings): 2.8 min on 4 vCPUs (AMD EPYC).", "r²SCAN+U+rVV10 single point with independent-particle optics (22 atoms, 54 k-points, 223 bands, k·p interpolation between the k-points, spin-polarised): 69 s on 16 vCPUs (AMD EPYC).", "r²SCAN+U+rVV10 single point with independent-particle optics (22 atoms, 54 k-points, 1 k-point for the optics, 53 empty bands, spin-polarised): 53 s on 16 vCPUs (AMD EPYC).", "Together these used 2.2 vCPU-hours."]}}